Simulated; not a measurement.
{"material": "amorphous SiO₂/largely crystalline HfO₂ with an oxide layer of 50% Nb and 50% Tm, at 10.9×10¹⁴ cations/cm²", "family": "thinner and thicker dipole layers between amorphous silica and largely crystalline hafnia", "design": {"dopant": "Nb", "codopant": "Tm", "share": 50, "cations": 12}, "added_cations_1e14_per_cm2": {"Nb": 5.44, "Tm": 5.44}, "method": "Learned potentials made this structure. NEP89 quenched the two films, and PET-MAD relaxed them, and then, with every mass set to 25 u, melted the middle of the stack at 5000 K, held it at 3200 K for 4.5 ps, cooled it to 1400 K in 9 ps and then to 100 K, and relaxed it. r²SCAN in our DFT code at 500 eV (PAW, Γ point, dipole correction) then relaxed it for up to 12 steps, towards 0.12 eV/Å. Atoms tagged 0 stayed where the potentials put them, and those tagged 2 moved as one body. The undoped stacks' and crystalline oxides' values were calculated beforehand in our DFT code, with the same PAW files. A threshold shift is the vacuum step of a blank, which is the same stack with a layer of HfO₂, less this stack's. The learned potential is poor for open 4f shells, so it melted Lu in place of Tm, and only the DFT relaxation tells the two apart. There Tm is trivalent, with its 4f electrons held in the core, so their levels are left out of the gap. The blank's layer has as many cations as this one. What HSE06 adds to the blank is taken from a blank with eight. No cell was tested for whether bonds still join the silica to the hafnia.", "check_against_measurements": "At this dose the method failed its check. With La, Al and Y, mean shifts from the blank were 0.37 V off, where predicting no shift gives 0.29, though the three came out in the measured order. From the stack with no layer, which wasn't the check's zero, they were 0.20 V off. The measured values were interpolated or scaled from other doses, and the other elements and quantities are unchecked at this one. No measured shift was compared for Nb. No measured shift was compared for Tm.", "limits": "There is no silicon channel, gate metal or fixed charge, and the layer was put at the interface by hand. The potentials have no explicit long-range electrostatics. PET-MAD's energies favour large dipoles more than r²SCAN's do, so it probably exaggerates differences between layers. The slab's free faces can set its gap. The melt's height is fixed by an assumed volume for each oxide, which the added thickness mostly repeats.", "note": "This is one small glass. Its step scatters from glass to glass by 0.6 to 1.2 V, depending on the layer, so only the mean of many is a prediction. A state's shares are as our DFT code divides it among the atoms, and another division would give other shares.", "caution": "Some of these results are doubtful; see the notes after them.", "zero_of_the_shifts": "The blank only adds HfO₂ to HfO₂, which should shift nothing, yet its vacuum step lies 0.41 ± 0.05 V from that of the stack with no layer, for an unknown cause. So the zero of these shifts is unsure by about that much, and those from the blank were mostly more negative than the measured ones. This layer's mean shift is negative from the blank and positive from the stack with no layer, so the calculation doesn't show which way it moves a threshold.", "threshold_shift_of_all_cells_V": {"mean": -0.107, "standard_error": 0.078, "cells": 128, "mean_from_the_stack_with_no_layer": 0.303}, "r2SCAN": {"vacuum_step_hafnia_less_silica_eV": -1.007, "slab_gap_eV": 3.029, "highest_filled_state_shares": {"Si": 0.0, "O": 0.97, "Hf": 0.02, "Nb": 0.01, "Tm": 0.01}, "lowest_empty_state_shares": {"Si": 0.0, "O": 0.35, "Hf": 0.05, "Nb": 0.6, "Tm": 0.0}, "threshold_shift_V": -0.79, "largest_force_left_eV_per_angstrom": 0.104, "dopants": {"Nb": {"effective_coordination_number": 5.2, "oxygen_bond_angstrom": 1.96, "share_of_its_oxygens_on_Si": 0.07, "share_of_its_oxygens_on_Hf": 0.55}, "Tm": {"effective_coordination_number": 4.37, "oxygen_bond_angstrom": 2.168, "share_of_its_oxygens_on_Si": 0.14, "share_of_its_oxygens_on_Hf": 0.41}}, "Si_O_Si_bridges": 47, "oxygens_on_one_Si": 3, "O_O_bonds": 0}, "structure_from_the_learned_potentials": {"cell_angstrom": [10.5, 10.5, 32.0], "elements": "Si O Si O O O O Si Si Si O Si Si O O O O O Si O O O Si Si O O Si O O Si Si O Si O O O O O Si O O Si O O O O O Si Si O O O O Si Si O O O O O O Si Si O O O O Si O Si O O O Hf Hf O Hf Hf O Hf Hf O O O O O O O O O Hf Hf Hf O O O O O O O Hf Hf Hf Hf O O O O Hf O O O Hf O O Hf O O O O O Hf O O O O O Hf O O O O Hf O Hf Hf Hf Hf O O O O O Hf O O O Nb Tm O O Tm O O O O O O O Nb O O Tm O Nb O O Nb Tm Nb O O O Tm Tm O O Nb O O", "tags": "111110010000110110011101010101100001001110000101001011000001110010111011222111211211211111222111121211121212111112122212112122121112111112111221111111111111111111111111111111111111", "positions_angstrom": [[6.325, 6.98, 10.027], [10.493, 10.048, 12.657], [3.118, 4.068, 12.422], [1.565, 7.073, 15.161], [7.194, 0.476, 10.149], [4.228, 0.771, 6.427], [3.615, 0.023, 8.781], [10.46, 6.765, 10.574], [8.544, 1.323, 6.543], [1.654, 8.799, 7.047], [7.317, 7.693, 6.524], [6.32, 3.353, 6.579], [7.9, 6.043, 12.318], [7.448, 3.214, 10.38], [10.498, 6.438, 8.968], [6.608, 6.052, 11.317], [7.792, 9.207, 16.891], [3.289, 8.769, 6.878], [4.272, 9.977, 7.396], [6.492, 8.532, 10.53], [9.782, 3.269, 11.034], [7.569, 6.821, 13.665], [1.027, 1.058, 6.258], [6.06, 3.182, 9.564], [3.034, 5.487, 8.444], [4.974, 2.289, 10.373], [7.544, 6.204, 7.166], [0.646, 8.21, 10.923], [8.376, 9.32, 8.407], [5.242, 1.881, 11.892], [8.293, 3.077, 11.814], [3.107, 3.1, 7.553], [0.102, 6.146, 7.388], [7.594, 2.522, 5.994], [7.888, 10.376, 6.127], [8.91, 1.779, 12.809], [9.104, 5.886, 6.86], [1.35, 9.315, 8.589], [0.726, 3.925, 10.925], [9.724, 10.452, 10.324], [9.03, 6.753, 11.338], [2.081, 4.222, 8.088], [1.308, 1.248, 7.864], [0.946, 4.78, 7.081], [2.177, 1.953, 5.48], [1.711, 3.346, 12.093], [8.712, 1.345, 8.187], [6.619, 9.948, 11.274], [7.343, 9.203, 7.127], [6.665, 4.953, 6.586], [6.558, 2.512, 12.612], [1.139, 9.95, 6.0], [5.326, 0.236, 11.927], [4.082, 5.489, 9.688], [8.544, 0.18, 9.311], [5.803, 9.532, 7.519], [6.145, 2.661, 8.057], [0.892, 7.412, 6.739], [7.179, 6.339, 8.745], [5.126, 9.628, 17.024], [1.374, 3.661, 9.45], [8.978, 0.155, 13.076], [2.012, 0.276, 8.975], [4.918, 3.121, 5.742], [3.558, 4.917, 11.111], [10.025, 1.533, 5.898], [1.69, 0.295, 10.58], [0.483, 9.81, 11.1], [5.359, 4.596, 9.334], [3.613, 2.255, 6.253], [4.716, 6.972, 9.736], [7.782, 9.822, 12.393], [2.026, 9.632, 24.671], [9.032, 7.961, 25.801], [0.293, 5.524, 24.193], [3.714, 6.43, 22.331], [9.078, 2.626, 23.608], [0.399, 5.722, 20.134], [9.042, 4.535, 24.699], [3.545, 3.431, 20.441], [7.187, 4.475, 20.816], [7.283, 6.716, 25.929], [1.836, 7.369, 20.235], [7.443, 1.076, 23.393], [5.53, 1.569, 25.376], [0.853, 6.511, 18.196], [0.37, 6.265, 22.188], [6.151, 1.225, 17.767], [4.16, 4.066, 18.602], [7.444, 2.391, 20.077], [3.773, 0.234, 25.208], [7.274, 0.233, 25.22], [5.53, 7.97, 25.795], [3.615, 1.032, 23.422], [9.488, 1.716, 17.617], [4.305, 1.514, 15.503], [6.219, 10.003, 19.949], [3.785, 9.156, 26.511], [7.077, 8.823, 22.163], [9.033, 1.565, 25.392], [0.135, 0.235, 21.509], [2.184, 8.067, 18.234], [9.378, 2.671, 19.567], [3.793, 5.528, 24.192], [8.949, 9.84, 20.886], [2.032, 1.569, 25.374], [7.228, 6.137, 22.142], [2.021, 7.062, 23.995], [5.171, 5.902, 18.363], [3.783, 3.581, 23.187], [9.169, 7.115, 20.12], [7.082, 5.305, 19.039], [2.01, 2.661, 23.636], [5.543, 4.542, 24.688], [0.292, 3.609, 23.196], [0.272, 0.231, 25.219], [5.523, 7.061, 23.989], [3.782, 6.714, 25.932], [3.546, 9.325, 19.135], [0.278, 9.151, 26.52], [7.294, 1.891, 15.481], [7.364, 0.584, 21.361], [7.272, 9.154, 26.52], [4.065, 9.076, 22.103], [2.042, 4.539, 24.69], [0.283, 6.71, 25.938], [7.309, 3.602, 23.026], [7.298, 5.526, 24.191], [2.004, 9.969, 21.247], [6.02, 9.846, 14.753], [5.472, 1.314, 21.919], [5.532, 9.634, 24.659], [3.906, 9.926, 15.22], [0.176, 8.841, 22.422], [2.068, 7.924, 22.089], [8.914, 7.91, 21.942], [5.541, 2.634, 23.569], [2.029, 7.964, 25.8], [5.265, 4.096, 21.14], [9.189, 1.777, 21.66], [0.372, 1.07, 23.388], [9.036, 7.058, 23.993], [9.026, 9.628, 24.674], [5.454, 7.562, 21.894], [4.721, 4.504, 15.79], [9.054, 10.39, 14.653], [6.366, 6.839, 17.083], [3.148, 6.164, 15.33], [9.434, 2.019, 15.409], [3.518, 6.726, 17.347], [3.14, 5.058, 13.687], [8.169, 7.297, 18.169], [0.335, 1.282, 19.733], [0.776, 5.535, 11.219], [0.65, 0.772, 15.852], [4.124, 2.75, 12.795], [9.959, 4.011, 15.518], [4.046, 1.393, 19.843], [2.557, 9.864, 13.866], [0.084, 5.2, 16.785], [9.283, 4.343, 20.726], [9.265, 6.516, 16.595], [3.357, 3.157, 16.844], [0.562, 9.399, 18.231], [0.712, 0.699, 17.774], [2.288, 1.63, 17.874], [10.193, 4.261, 18.392], [6.801, 0.17, 16.307], [6.532, 7.732, 15.192], [3.636, 0.444, 21.56], [1.993, 4.706, 16.318], [4.368, 7.6, 14.898], [2.377, 2.017, 21.611], [5.625, 2.957, 14.651], [0.884, 9.324, 14.866], [2.453, 9.301, 16.481], [8.225, 4.475, 12.676], [4.957, 0.003, 18.75], [5.244, 7.027, 19.973], [1.908, 4.465, 20.383]]}, "structure_after_r2SCAN": {"cell_angstrom": [10.5, 10.5, 32.0], "elements": "Si O Si O O O O Si Si Si O Si Si O O O O O Si O O O Si Si O O Si O O Si Si O Si O O O O O Si O O Si O O O O O Si Si O O O O Si Si O O O O O O Si Si O O O O Si O Si O O O Hf Hf O Hf Hf O Hf Hf O O O O O O O O O Hf Hf Hf O O O O O O O Hf Hf Hf Hf O O O O Hf O O O Hf O O Hf O O O O O Hf O O O O O Hf O O O O Hf O Hf Hf Hf Hf O O O O O Hf O O O Nb Tm O O Tm O O O O O O O Nb O O Tm O Nb O O Nb Tm Nb O O O Tm Tm O O Nb O O", "tags": "111110010000110110011101010101100001001110000101001011000001110010111011222111211211211111222111121211121212111112122212112122121112111112111221111111111111111111111111111111111111", "positions_angstrom": [[6.341, 6.968, 10.035], [10.546, 10.08, 12.7], [3.247, 4.057, 12.418], [1.955, 6.934, 15.327], [7.204, 0.466, 10.15], [4.228, 0.771, 6.427], [3.615, 0.023, 8.781], [10.52, 6.77, 10.563], [8.544, 1.323, 6.543], [1.654, 8.799, 7.047], [7.317, 7.693, 6.524], [6.32, 3.353, 6.579], [7.944, 6.002, 12.294], [7.517, 3.26, 10.293], [10.498, 6.438, 8.968], [6.625, 6.044, 11.336], [8.182, 9.67, 16.903], [3.289, 8.769, 6.878], [4.272, 9.977, 7.396], [6.563, 8.503, 10.546], [9.816, 3.539, 11.06], [7.766, 6.82, 13.634], [1.027, 1.058, 6.258], [6.087, 3.187, 9.552], [3.034, 5.487, 8.444], [5.038, 2.234, 10.327], [7.544, 6.204, 7.166], [0.611, 8.245, 10.937], [8.376, 9.32, 8.407], [5.291, 1.806, 11.844], [8.34, 3.08, 11.727], [3.107, 3.1, 7.553], [0.102, 6.146, 7.388], [7.594, 2.522, 5.994], [7.888, 10.376, 6.127], [9.069, 1.801, 12.58], [9.104, 5.886, 6.86], [1.35, 9.315, 8.589], [0.826, 4.02, 10.95], [9.741, 10.48, 10.313], [9.092, 6.606, 11.302], [2.081, 4.222, 8.088], [1.308, 1.248, 7.864], [0.946, 4.78, 7.081], [2.177, 1.953, 5.48], [1.781, 3.411, 12.134], [8.712, 1.345, 8.187], [6.678, 9.922, 11.284], [7.343, 9.203, 7.127], [6.665, 4.953, 6.586], [6.7, 2.348, 12.45], [1.139, 9.95, 6.0], [5.35, 0.163, 11.91], [4.1, 5.49, 9.67], [8.544, 0.18, 9.311], [5.803, 9.532, 7.519], [6.145, 2.661, 8.057], [0.892, 7.412, 6.739], [7.179, 6.339, 8.745], [5.552, 9.91, 16.83], [1.415, 3.662, 9.469], [9.03, 0.239, 13.051], [2.012, 0.276, 8.975], [4.918, 3.121, 5.742], [3.607, 4.904, 11.086], [10.025, 1.533, 5.898], [1.696, 0.31, 10.58], [0.482, 9.846, 11.12], [5.381, 4.599, 9.325], [3.613, 2.255, 6.253], [4.736, 6.972, 9.744], [7.887, 9.82, 12.365], [2.708, 9.986, 24.503], [9.714, 8.314, 25.633], [0.974, 5.878, 24.025], [4.388, 6.771, 22.175], [9.764, 2.973, 23.435], [1.066, 5.992, 19.988], [9.723, 4.888, 24.53], [4.29, 3.806, 20.482], [7.955, 4.838, 20.676], [7.964, 7.069, 25.761], [2.513, 7.652, 20.098], [8.048, 1.448, 23.216], [6.212, 1.922, 25.207], [1.439, 6.777, 18.085], [1.07, 6.593, 22.044], [6.389, 1.633, 17.458], [4.898, 4.356, 18.598], [8.153, 2.756, 19.864], [4.455, 0.586, 25.04], [7.956, 0.586, 25.052], [6.211, 8.322, 25.626], [4.336, 1.37, 23.254], [10.121, 1.987, 17.452], [4.876, 1.804, 15.222], [6.788, 10.453, 19.778], [4.466, 9.508, 26.343], [7.712, 9.201, 21.996], [9.714, 1.918, 25.223], [0.778, 0.566, 21.324], [2.814, 8.262, 18.126], [10.094, 2.987, 19.342], [4.474, 5.881, 24.023], [9.568, 10.195, 20.713], [2.713, 1.922, 25.205], [7.959, 6.517, 21.996], [2.703, 7.415, 23.826], [5.839, 6.202, 18.336], [4.456, 3.938, 22.941], [9.84, 7.424, 19.992], [7.806, 5.697, 18.92], [2.683, 3.005, 23.48], [6.224, 4.895, 24.52], [0.974, 3.95, 23.052], [0.953, 0.584, 25.05], [6.205, 7.414, 23.821], [4.464, 7.067, 25.764], [4.08, 9.65, 19.018], [0.96, 9.504, 26.352], [7.755, 2.324, 15.377], [7.997, 0.976, 21.16], [7.954, 9.507, 26.352], [4.742, 9.43, 21.948], [2.723, 4.892, 24.522], [0.964, 7.063, 25.77], [8.006, 3.965, 22.86], [7.979, 5.878, 24.023], [2.661, 10.304, 21.141], [6.332, 10.031, 14.578], [6.1, 1.82, 21.669], [6.213, 9.987, 24.491], [4.309, 10.328, 15.115], [0.818, 9.183, 22.24], [2.714, 8.26, 21.932], [9.546, 8.262, 21.773], [6.24, 2.984, 23.403], [2.71, 8.318, 25.632], [6.033, 4.6, 21.014], [9.854, 2.106, 21.496], [1.044, 1.41, 23.219], [9.717, 7.411, 23.825], [9.708, 9.982, 24.506], [6.124, 7.923, 21.754], [5.244, 4.751, 15.686], [8.951, 10.694, 14.644], [6.977, 7.133, 16.992], [3.72, 6.096, 15.338], [9.913, 2.245, 15.335], [4.148, 6.917, 17.31], [3.44, 5.031, 13.678], [8.816, 7.618, 18.032], [1.019, 1.543, 19.5], [0.964, 5.633, 11.192], [0.888, 0.654, 15.662], [4.253, 2.754, 12.711], [10.612, 4.239, 15.391], [4.57, 1.752, 19.645], [2.969, 9.939, 13.774], [0.753, 5.53, 16.552], [10.026, 4.632, 20.594], [9.892, 6.839, 16.419], [4.165, 3.242, 16.934], [1.083, 9.561, 18.178], [1.266, 0.789, 17.563], [2.938, 1.555, 17.415], [10.842, 4.564, 18.219], [7.212, 0.476, 16.047], [6.813, 7.934, 15.091], [4.284, 0.779, 21.387], [2.686, 4.721, 16.447], [4.754, 7.555, 14.755], [3.024, 2.342, 21.488], [6.199, 3.317, 14.377], [1.421, 9.185, 14.822], [2.913, 9.432, 16.344], [8.071, 4.399, 12.732], [5.466, 0.318, 18.57], [5.924, 7.45, 19.826], [2.64, 4.791, 20.265]]}, "notes_on_the_results": {"known_limit": "Where our DFT code holds a lanthanide's 4f shell in the core, it uses pslibrary's PAW files with an added f projector. That projector was set by agreement with VASP, so a repeat in VASP isn't wholly independent. "}, "run_times": ["melt and quench of 2 cells with the learned potential PET-MAD, 64 runs (180 atoms): 2,581 to 5,042 s each on 4 vCPUs (AMD EPYC, Intel Xeon).", "r²SCAN relaxation in our DFT code, 128 runs (180 atoms): 157 to 736 s each on 16 vCPUs (AMD EPYC, Intel Xeon).", "HSE06 single point in our DFT code, 4 runs (180 atoms): 952 to 1,019 s each on 16 vCPUs (AMD EPYC)."]}